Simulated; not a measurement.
{"formula": "Sc3Pt7Si4", "space_group": "C2/m", "property": "plasma frequency and Fermi velocity", "method": {"name": "r²SCAN", "program": "The DFT code and BoltzTraP2 26.3.1", "known_error": "In our tests on 28 metals, its plasma frequencies missed the measured ones by 13% in the median and were mostly too high, most of all in the magnets Fe and FeSn, at 1.7 and 2.6 times the measured."}, "notes": ["BoltzTraP2 interpolated the bands from 1840 irreducible k-points. The sums over the Fermi surface are at 300 K, without spin–orbit coupling. The plasma frequency is Drude's, unscreened. All electrons are taken to have one mean free path λ, which isn't calculated. Correlations that make electrons heavier are left out."], "structure": {"cell": {"a": 15.019, "b": 3.904, "c": 9.152, "beta": 124.03}, "sites": [["Sc", "2a", 0, 0, 0], ["Sc", "4i", 0.329, 0, 0.3335], ["Pt", "2c", 0, 0, 0.5], ["Pt", "4i", 0.1689, 0, 0.4225], ["Pt", "4i", 0.3048, 0, 0.9579], ["Pt", "4i", 0.4917, 0, 0.7323], ["Si", "4i", 0.112, 0, 0.8255], ["Si", "4i", 0.3309, 0, 0.731]], "relaxed_in": "r²SCAN", "starting_structure": "a calculated one from the Alexandria database"}, "values": {"plasma_frequency_eV": 2.92, "rms_fermi_velocity_1e5_m_per_s": 3.56, "resistivity_times_mean_free_path_1e-16_ohm_m2": 21.8, "lowest_plasma_frequency_eV": 2.24, "highest_plasma_frequency_eV": 3.22, "resistivity_times_mean_free_path_along_best_axis_1e-16_ohm_m2": 17.3, "resistivity_times_mean_free_path_along_worst_axis_1e-16_ohm_m2": 35.5}, "ground_state": {"method": "r²SCAN", "program": "dft", "energy_above_hull_meV_per_atom": 27, "magnetic_order": "none"}, "notes_on_the_results": {"notes": ["The plasma frequency is 3.22 eV along b, 3.20 at 8° from a and 2.24 at 8° from the normal to the ab plane, with a root mean square of 2.92. On their own k-mesh, these sums have 0.41 states per eV and atom at the Fermi level.", "The resistivity times λ is 17.3 × 10⁻¹⁶ Ω m² along b, 19.2 at 8° from a and 35.5 at 8° from the normal to the ab plane, with a harmonic mean of 21.8."]}, "run_times": {"this_property": ["r²SCAN single point with band energies, 8 runs (14 atoms, 240 k-points): from 18 s (bands at 104 k-points) to 50 s (bands at 920 k-points) on 16 vCPUs, summing to 4.4 min.", "BoltzTraP2, band interpolation and Boltzmann transport, 4 runs (14 atoms, 6 bands): from 3 s (104 irreducible k-points) to 15 s (1,840 irreducible k-points) on 4 vCPUs (AMD EPYC), summing to 25 s.", "Together these used 73 vCPU-minutes."]}}